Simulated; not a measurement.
{"title": "Diffusion of Ca through OsAl, by Al vacancies", "series": ["Ca in intermetallic compounds, on a host atom's site", "Guests in OsAl, on the Al site"], "method": "Plane-wave PAW DFT in our DFT code, in a neutral periodic cell of the ideal crystal, of fixed size, at 0 K, with no zero-point energy or spin–orbit coupling. The learned potentials PET-MAD-S 1.6 and PET-OMat-S 1.0 proposed starting structures, and give none of the values. r²SCAN relaxed them with quicker settings: a 2×2×2 k-mesh, a smearing of 0.2 eV, coarser grids, larger cores for a host's late metals, and plane waves that fade out around 390 eV. r²SCAN's energies are single points at those structures, on a 5×5×5 mesh (interpolated from a coarser one) with that cutoff at 570 eV and a search for lower electronic and magnetic states, and are extrapolated from a smearing of 0.1 eV to none. PBEsol, RPBE and optB86b-vdW gave single points on the coarse mesh, with spin only where r²SCAN has moments and with those structures stretched to each one's own lattice, and take r²SCAN's correction for the mesh.", "search": "As the barrier was high, each potential led a search of its own. In the one that is kept, the potential found 12 forms and tried 60 paths between them. Over both, r²SCAN made 40 relaxations, screened the saddles that could matter by single points, and made 19 climbing-image elastic bands, from bent starts. No saddle's vibrations were calculated. The search allows one vacancy, within 5.4 Å of the guest, and at most one host atom on a wrong site, so it leaves out clusters of vacancies. This is diffusion through the perfect lattice, while in a real film grain boundaries are often much faster.", "definitions": "The migration barrier is the highest saddle of the lowest path found on which the guest can travel without end, over the defect's lowest form. The pair has to travel as a whole, so the vacancy must also get round the guest, or leave it and come back. A binding energy is positive where the two attract. The activation energies are the highest saddle over the lone guest on its site, with and without the cost of making the vacancy, and hold at low temperature while few guests are paired. But where a vacancy costs less than the binding energy, most guests on these sites are paired in equilibrium, so the one with equilibrium vacancies counts from the pair, and equals the migration barrier. Clusters aren't allowed for. A guest that prefers another sort of site has to pay that difference too. A removed host atom goes to a reservoir at either of two limits. Each is where the host meets that pure element (hexagonal close-packed Os; face-centred cubic Al) or, if that comes first, where the other element's vacancies cost nothing. Each method has its own limits, which are named as in r²SCAN. These are outer bounds, which ignore antisites, the host's other compounds and any that the guest would form. A relaxation volume is by how much the defect would swell a free crystal, and directions are on the conventional cell's three axes.", "known_errors": "Against measurements, the main method's activation energies with equilibrium vacancies, taken at a pure element's chemical potential or midway between the two and not at these records' narrower limits, were 51% off on average (2.25 eV, and at worst 101% too high, for Mo in MoSi₂) for 10 cases in TiC, ZrC, NbC, NiAl, MoSi₂, TiSi₂, CoSi₂ and TiN, and 9 were too high. That misses our mark for the values. The other functionals erred alike. The cell's size and the search's limits explain a part. The rest, which wasn't tested, is probably that real samples are off stoichiometry, and diffuse by clusters of defects or along boundaries. So diffusion in a real film may be many decades faster. The barrier wasn't checked apart from the other terms. In tests, a final mesh 1.6 times as dense moved 9 barriers by 0.01 eV on average (0.4% of their size, and 0.03 eV at most), and 21 vacancies' formation energies by 0.03 eV on average (1.4% of their size, and 0.13 eV at most). Cells of twice the size moved 14 barriers by 0.09 eV on average (3.0% of their size, and 0.39 eV at most), and 12 vacancies' formation energies by 0.07 eV on average (2.3% of their size, and 0.29 eV at most). VASP in our DFT code's place moved 7 barriers by 0.01 eV on average (0.3% of their size, and 0.02 eV at most), and 4 vacancies' formation energies by 0.01 eV on average (0.3% of their size, and 0.02 eV at most). The search can miss a lower path or form. Of 53 routes that a test searched again, twice as hard and with other potentials, 4 ended with a saddle or a resting form over 0.1 eV lower, and 2 with one that much higher, by up to 23% of the barrier. Binding energies are less sure in proportion. The denser mesh moved 7 of them by 0.03 eV on average (9% of their size, and 0.06 eV at most), and the larger cells moved 10 by 0.04 eV (10%, and 0.14 eV at most).", "doubts": ["Some of these results are doubtful; see the notes after them."], "host": {"name": "OsAl", "structure": "CsCl type", "space_group": "Pm-3m (221)", "r²SCAN lattice constants, Å": [2.998, 2.998, 2.998], "r²SCAN bulk modulus, GPa": 253, "supercell": "108 sites, at least 12.72 Å from their images", "formation energy, eV per atom": {"r²SCAN": -0.44, "PBEsol": -0.35, "RPBE": -0.36, "optB86b-vdW": -0.37}, "r²SCAN mean Bader charges, e": {"Os": -2.29, "Al": 2.29}, "r²SCAN chemical potentials, in eV from the pure elements'": {"Os-rich": {"Os": 0.0, "Al": -0.89}, "Al-rich": {"Os": -0.89, "Al": 0.0}}}, "values": {"migration barrier, eV": {"r²SCAN": 4.62, "PBEsol": 4.44, "RPBE": 4.13, "optB86b-vdW": 4.12}, "vacancy's formation energy, eV": {"against pure Al": {"r²SCAN": 3.09, "PBEsol": 3.01, "RPBE": 2.78, "optB86b-vdW": 2.98}, "Os-rich": {"r²SCAN": 2.2, "PBEsol": 2.31, "RPBE": 2.06, "optB86b-vdW": 2.25}, "Al-rich": {"r²SCAN": 3.09, "PBEsol": 3.01, "RPBE": 2.78, "optB86b-vdW": 2.98}}, "activation energy with equilibrium vacancies, eV": {"Os-rich": {"r²SCAN": 5.99, "PBEsol": 5.98, "RPBE": 5.41, "optB86b-vdW": 5.65}, "Al-rich": {"r²SCAN": 6.87, "PBEsol": 6.69, "RPBE": 6.13, "optB86b-vdW": 6.39}}, "the lone vacancy": "It rebuilds itself, which gains 1.41 eV in r²SCAN with the quicker settings. Empty or shared site: Os. An atom of Os stands on a site of Al.", "binding energy of the lowest pair, eV": {"r²SCAN": 0.83, "PBEsol": 0.77, "RPBE": 0.78, "optB86b-vdW": 0.72}, "activation energy at a fixed concentration of vacancies, eV": {"r²SCAN": 3.79, "PBEsol": 3.67, "RPBE": 3.35, "optB86b-vdW": 3.4}, "the path's highest hop that moves the guest": {"in which": "the guest moves 2.65 Å", "its top over the lowest pair, eV": {"r²SCAN": 3.36, "PBEsol": 3.28, "RPBE": 3.04, "optB86b-vdW": 3.12}}, "directions": "That barrier is for travel in all three dimensions.", "agreement": "r²SCAN, PBEsol, RPBE and optB86b-vdW put the migration barrier from 4.12 to 4.62 eV, a spread of 11% of r²SCAN's value."}, "rates": {"about": "Each is log₁₀ of a rate in s⁻¹, as ν exp(−E/kT) with that functional's energy. ν is 6.8 THz, the frequency in a sine-shaped well of the limiting hop's r²SCAN height, length and mass. That leaves out the entropy and the number of equivalent hops, which can add two or more decades, and an error of 0.1 eV is 0.75 decades at 400 °C.", "one pair's passages over the highest saddle": {"100 °C": {"r²SCAN": -49.6, "PBEsol": -47.1, "RPBE": -43.0, "optB86b-vdW": -42.8}, "400 °C": {"r²SCAN": -21.8, "PBEsol": -20.4, "RPBE": -18.1, "optB86b-vdW": -18.0}, "800 °C": {"r²SCAN": -8.9, "PBEsol": -8.0, "RPBE": -6.6, "optB86b-vdW": -6.5}}}, "the lowest form, in r²SCAN": {"form": "The guest is on a site of Al, 0.31 Å from its centre. Empty or shared site: Os (2.3 Å from the guest). An atom of Os (3.7 Å from the guest) stands on a site of Al.", "guest's nearest atoms' distances, Å": {"Os": [2.7, 2.7, 2.7, 2.78, 2.78, 2.78, 2.93], "Al": [2.9, 2.91, 2.91, 3.15, 3.15, 3.18]}, "guest's Bader charge, e": 1.17, "guest's Bader volume, Å³": 10.5, "guest's moment, μB": 0.0, "relaxation volume, Å³": 8.7, "atoms around the guest (x y z from it, Å)": "Os 1.82 1.40 1.42; Os -1.41 1.41 -1.82; Os -1.43 -1.79 1.43; Os 1.71 1.37 -1.71; Os 1.70 -1.72 1.38; Os -1.38 -1.72 -1.70; Al 0.22 2.88 -0.20; Al -2.89 -0.23 -0.21; Al 0.23 -0.23 2.89; Os 1.70 -1.70 -1.69; Al 0.18 -0.19 -3.14; Al 3.14 -0.19 -0.17; Al 0.20 -3.17 -0.19"}, "the highest saddle, in r²SCAN": {"on a hop in which": "an atom of Al moves 3.21 Å", "that atom's nearest atoms' distances, Å": {"Os": [2.37, 2.37, 2.37, 2.37]}, "guest's nearest atoms' distances, Å": {"Os": [2.72, 2.72, 2.75, 2.75, 2.75, 2.75, 2.77, 2.77], "Al": [2.98, 2.99, 3.04, 3.04, 3.07, 3.19]}, "guest's Bader charge, e": 1.15, "guest's Bader volume, Å³": 9.8, "guest's moment, μB": 0.0, "relaxation volume, Å³": 12.2, "atoms around the guest (x y z from it, Å)": "Os 1.55 -1.57 1.58; Os 1.55 -1.57 -1.58; Os -1.63 -1.28 -1.81; Os -1.63 -1.28 1.81; Os -1.54 1.64 -1.59; Os -1.54 1.64 1.59; Os 1.59 1.67 -1.53; Os 1.59 1.67 1.53; Al 2.98 0.05 0.00; Al -2.99 0.17 0.00; Al 0.10 0.17 -3.03; Al 0.11 0.17 3.04; Al 0.00 3.07 0.00; Al -1.52 -2.81 0.00"}, "path": {"about": "Energies here are r²SCAN's with the quicker settings, over form A, which is the lowest with the final ones. These hops can be repeated without end, and each round advances the guest by 2.12 Å along [1 0 1] on average.", "forms": {"A": {"energy, eV": 0.0, "form": "The guest is on a site of Al, 0.31 Å from its centre. Empty or shared site: Os (2.3 Å from the guest). An atom of Os (3.7 Å from the guest) stands on a site of Al."}, "B": {"energy, eV": 1.98, "form": "The guest is on a site of Al, 0.09 Å from its centre. Empty site: Al (4.2 Å from the guest)."}, "C": {"energy, eV": 2.33, "form": "The guest is on a site of Al, 0.17 Å from its centre. Empty site: Al (2.8 Å from the guest)."}}, "hops": [{"from": "A", "to": "B", "in which": "an atom of Os moves 2.01 Å", "top, eV": 2.21}, {"from": "B", "to": "C", "in which": "an atom of Al moves 3.21 Å", "top, eV": 4.7}, {"from": "C", "to": "C", "in which": "the guest moves 2.65 Å", "top, eV": 3.45}, {"from": "C", "to": "B", "in which": "an atom of Al moves 3.21 Å", "top, eV": 4.7}, {"from": "B", "to": "A", "in which": "an atom of Os moves 2.01 Å", "top, eV": 2.21}]}, "notes_on_the_results": {"doubts": ["A host atom's hop limits the path, and atoms can take wrong sites well under its top. Cycles with two host atoms on wrong sites weren't tried, so the barrier is an upper bound."]}, "run_times": ["r²SCAN relaxation of the perfect supercell, in our DFT code (108 atoms): 31 s on 16 vCPUs (AMD EPYC).", "r²SCAN single points at the full cutoff, on the fine mesh with a search for lower electronic states, and on the coarse mesh, in our DFT code, 6 runs (107 to 108 atoms): 37 to 54 s each on one H100.", "single points in PBEsol, RPBE, optB86b-vdW, in our DFT code, 4 runs (107 to 108 atoms): 11 to 20 s each on one H100.", "relaxations of a reference crystal or molecule in each functional, in our DFT code, 8 runs (1 to 4 atoms): 6 to 20 s each on 8 vCPUs (AMD EPYC, AMD EPYC 9755, Intel Xeon Platinum 8488C).", "a search for forms and paths with the learned potential PET-MAD-S 1.6, which only proposes structures (107 atoms): 629 s on 8 vCPUs (AMD EPYC).", "a stretch of the search for the lowest path, which is many r²SCAN relaxations and elastic bands, in our DFT code, 2 runs (107 atoms): 102 to 314 s each on one H100.", "a search for forms and paths with the learned potential PET-OMat-S 1.0, which only proposes structures (107 atoms): 538 s on 8 vCPUs (Intel Xeon).", "a search for single sites' forms with the learned potential PET-MAD-S 1.6, which only proposes structures, 2 runs (107 to 108 atoms): 48 to 162 s each on 4 vCPUs (Intel Xeon).", "r²SCAN relaxations of one site, in our DFT code, 2 runs (107 to 108 atoms): 58 to 82 s each on 8 vCPUs (AMD EPYC, AMD EPYC 9755)."]}